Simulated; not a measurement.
{"formula": "Ce2Pt4Si2P", "space_group": "Cm", "property": "magnetic ground state among collinear orders", "method": {"name": "r²SCAN", "program": "dft", "known_error": "On compounds of Ce, Yb and the actinides in our tests, it told rightly whether a magnet has a net moment or is an antiferromagnet in 29 of 41, and gave moments to 30 of 43 that have no magnetic order. Its competing phases and elements may have used any of our builds. Put on one zero, their energies agreed within 0.13 meV per atom in nine of ten, but about one magnetic run in fifty ended in another state."}, "notes": ["The moments are spins alone, and a site's is that within a sphere whose radius is about 0.4 of its atom's shortest bond.", "A label such as Ce2 counts that element's sites, in the structure's order.", "The polarisation is averaged over about 0.1 eV.", "r²SCAN leaves the 4f electron of trivalent Ce at the Fermi level, which can make an insulator a metal. A partly filled 4f shell has several states in r²SCAN, and a calculation can end in one that is up to 0.1 eV per atom above the lowest.", "r²SCAN can give a metal moments that are too large, or that the real one lacks, and can choose the wrong order.", "The moment on Ce is the spin alone, without the orbital moment, which opposes the spin and is usually larger."], "caution": "Some of these results are doubtful; see the notes after them.", "values": {"magnetic_order": "ferrimagnetic", "kind_of_order_is_decided_in_this_method": false, "net_moment_μB_per_formula_unit": 0.02, "magnetisation_T": 0.002, "site_moments_μB": {"Ce2": -0.9, "Ce1": 0.9, "Ce4": -0.87, "Ce3": 0.9}, "spin_polarisation_at_fermi_level_percent": 3, "list_of_orders": [{"order": "spins opposed in none of the other Ce–Ce pairs at 4.19 Å, all of the bridged Ce–Ce pairs at 4.19 Å, half of the Ce–Ce pairs at 5.07 Å and half at 5.46 Å", "energy_meV_per_magnetic_atom": -10.7}, {"order": "the ground state's order (spins opposed in half of the other Ce–Ce pairs at 4.19 Å, half of the bridged Ce–Ce pairs at 4.19 Å, all of the Ce–Ce pairs at 5.07 Å and half at 5.46 Å)", "energy_meV_per_magnetic_atom": -6.7}, {"order": "spins opposed in half of the other Ce–Ce pairs at 4.19 Å, half of the bridged Ce–Ce pairs at 4.19 Å, none of the Ce–Ce pairs at 5.07 Å and half at 5.46 Å", "energy_meV_per_magnetic_atom": -4.7}, {"order": "parallel spins", "energy_meV_per_magnetic_atom": 0}]}, "structure": {"cell": {"a": 19.688, "b": 4.19, "c": 8.415, "beta": 102.34}, "sites": [["Ce", "2a", 0, 0, 0], ["Ce", "2a", 0.0021, 0, 0.5013], ["Ce", "2a", 0.2615, 0, 0.631], ["Ce", "2a", 0.2645, 0, 0.1322], ["Pt", "2a", 0.1333, 0, 0.2958], ["Pt", "2a", 0.1329, 0, 0.8375], ["Pt", "2a", 0.4373, 0, 0.2215], ["Pt", "2a", 0.4368, 0, 0.7159], ["Pt", "2a", 0.6304, 0, 0.0653], ["Pt", "2a", 0.6305, 0, 0.5653], ["Pt", "2a", 0.8258, 0, 0.9128], ["Pt", "2a", 0.8266, 0, 0.4136], ["Si", "2a", 0.5613, 0, 0.2824], ["Si", "2a", 0.5609, 0, 0.7789], ["Si", "2a", 0.7025, 0, 0.3531], ["Si", "2a", 0.702, 0, 0.8493], ["P", "2a", 0.8822, 0, 0.1908], ["P", "2a", 0.8818, 0, 0.6914]], "relaxed_in": "r²SCAN", "starting_structure": "a calculated one, made by putting other elements into a structure from the Materials Project or the Crystallography Open Database and relaxing it with the learned potential PET-OMat"}, "ground_state": {"method": "r²SCAN", "program": "dft", "energy_above_hull_meV_per_atom": 2}, "notes_on_the_results": {"notes": ["Another order lies about as low in the rougher runs, and the net moment is small, so the kind of order isn't decided.", "By their coarse meshes of k-points, the list's energies can be several meV off.", "The crystal's relaxation began in space group I-4m2 with 9 atoms in the primitive cell, and didn't keep that symmetry.", "Spins are parallel out to 4.19 Å, and opposed in all of the Ce1–Ce2 pairs at 4.21 Å and in all of the Ce3–Ce4 pairs at 4.21 Å.", "This is the lowest state found from 11 collinear starts. The list's distances and energies, per Ce, are from rougher runs with fewer k-points, on the structure relaxed from parallel spins. With the two compared states relaxed and with the full k-points, this state lies 18.0 meV per Ce below parallel spins. The order that is lowest in the list ends 3.8 meV per Ce above this one. The list leaves out further states, from −4.4 up.", "This order ends lower than in the list, after a relaxation that shifts atoms by up to 0.18 Å.", "Its bands and formation energy have no values with spin–orbit coupling, since the further runs for that didn't find the crystal's magnetic state again.", "The sizes of their spin moments in μB with the coupling, and in brackets without it, are: Ce 0.85 (0.89), net 0.82 (0.91) per formula unit."]}}